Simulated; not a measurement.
{"formula": "Mn2Co", "space_group": "Imma", "property": "magnetocrystalline anisotropy and orbital moments", "method": {"name": "r²SCAN with spin–orbit coupling, in the projected form, by second variation, summed by tetrahedra", "program": "dft", "known_error": "On 20 ferromagnetic metals in our tests, given their measured structures and orders, it had the measured easy direction for 16 and the anisotropy constant within a factor of two for 10, but another order can reverse its sign. r²SCAN has no unique form for spins that can tilt. On 60 random magnets with small cells, in the DFT code but with smearing, older PAW data and coarser k-meshes, the spin–orbit part in its multicollinear form, which we trust less, differed from the projected form's by a median of 21%, and had the other sign for 6. In the projected form, second variation came within 10% of self-consistent runs for 56 of the 58 of those that had both."}, "notes": ["These values belong to the calculated collinear order, which may well not be the real one, and another order would have others.", "The anisotropy field is 2K/M, the magnetic hardness is √(K/μ₀M²), and the bound on the energy product is for a coercivity as large as that field.", "The remaining notes are on the crystal's structure and ground state.", "r²SCAN puts the magnetic metals Cr, Fe and Co too low in energy beside many of their compounds, so one that has been made can seem unstable, most of all where that element is among its competing phases.", "r²SCAN can give a metal moments that are too large, or that the real one lacks, and can choose the wrong order.", "r²SCAN's large moments on Mn made several metals' volumes over 5% too large in our tests."], "caution": "The crystal's structure or ground state is in some doubt; see the notes after the results.", "values": {"anisotropy_constant_MJ_per_m3": 0.28, "anisotropy_energy_meV_per_magnetic_atom": 0.022, "easy_axis": "a", "hard_axis": "c", "direction_is_clear_of_the_k_point_error": true, "anisotropy_field_T": 0.45, "magnetic_hardness_parameter": 0.38, "bound_on_the_energy_product_kJ_per_m3": 388, "spin_magnetisation_T": 1.53, "orbital_moments_μB": {"spins along a": {"Mn4": 0.011, "Mn3": 0.009, "Mn1": 0.01, "Mn2": 0.012, "Co1": 0.051, "Co2": 0.062}, "spins along b": {"Mn4": 0.016, "Mn3": 0.012, "Mn1": 0.009, "Mn2": 0.006, "Co1": 0.05, "Co2": 0.068}}}, "structure": {"cell": {"a": 3.036, "b": 4.058, "c": 24.491}, "sites": [["Mn", "4e", 0, 0.25, 0.0379], ["Mn", "4e", 0, 0.25, 0.2063], ["Mn", "4e", 0, 0.25, 0.3765], ["Mn", "4e", 0, 0.25, 0.8753], ["Co", "4e", 0, 0.25, 0.5431], ["Co", "4e", 0, 0.25, 0.7103]], "relaxed_in": "r²SCAN", "starting_structure": "a calculated one from the Alexandria database"}, "ground_state": {"method": "r²SCAN", "program": "dft", "energy_above_hull_meV_per_atom": 120, "magnetic_order": "ferrimagnetic"}, "notes_on_the_results": {"notes": ["In the calculated order, spins are parallel out to 2.51 Å, and opposed in all of the Mn2–Mn3 pairs at 2.53 Å and in all of the Mn3–Mn4 pairs at 2.53 Å. An element's sites are numbered as they come in the structure. The real crystal's pattern can be another.", "Spin–orbit coupling is added to the collinear state by second variation. In r²SCAN the spin moments within atomic spheres are Mn4 3.39, Mn3 −3.44, Mn1 3.35, Mn2 3.42, Co1 1.63, Co2 1.83 μB. The magnetic atoms are taken to be those of Mn4, Mn3, Mn1, Mn2, Co1 and Co2.", "The easiest direction is a. Spins along b cost 0.0216 meV per magnetic atom more, and along c, the hardest, 0.0403. The barrier between the first two is K = 0.276 MJ/m³, to within about 0.037 from the k-points and how they are summed.", "In meV per magnetic atom, the energy along b less that along a is made of +0.0118 from spin–orbit coupling in second variation with smearing, −0.0001 from removing the smearing and +0.0100 from the dipolar fields between the atoms (without a sample's shape). Half the change in each element's spin–orbit energy is Mn +0.0199, Co −0.0079. That splits what two elements cause together equally between them, and would add up to the first part if second order were exact.", "Orbital moments are means over a site's atoms, projected on orthogonalised (Löwdin) atomic orbitals, in second variation, and positive where parallel to the atom's spin.", "The dipolar part is summed over the spin density of the run without spin–orbit coupling. It leaves out each atom's field on itself, taking an atom to be all the points that lie nearest to it. With touching spheres as the atoms, it would be +0.0087 meV per magnetic atom, in place of +0.0100.", "In its projected form, r²SCAN sees the spin density only along the direction that is being tested, so a tilt of the spins away from that direction has no exchange field.", "The finest k-mesh has 2,304 points. The directions' energies are summed on it by tetrahedra, which have no smearing but converge more slowly with the k-mesh. The density, the spin and orbital moments and the elements' shares have a Gaussian smearing of 0.1 eV. The PAW data and the cutoff, of 561 eV, are the defaults of the DFT code.", "The anisotropy is for 0 K, and includes the dipolar energy. We haven't tested the orbital moments against measurements. The anisotropy belongs to the distorted crystal, and can be quite different in space group I4_1/amd, with which the relaxation began.", "The remaining notes are on the crystal's structure and ground state.", "The crystal's relaxation moved far from the starting structure.", "The crystal's relaxation began in space group I4_1/amd with 12 atoms in the primitive cell, and didn't keep that symmetry.", "The crystal lies 120 meV per atom above another structure of this formula, one from our own calculations in space group I4/mmm.", "Against the structure on which the magnetic orders were first compared, the lowest one's relaxation strains the crystal by up to 18.9% and shifts atoms by up to 0.09 Å."]}, "run_times": {"this_property": ["r²SCAN single point (12 atoms, 288 k-points, spin-polarised): 60 s on 8 vCPUs (Intel Xeon).", "NumPy and SciPy, dipolar sum over the spin density: 5 s on 8 vCPUs (Intel Xeon).", "r²SCAN single point with force-theorem magnetic anisotropy, continued from the converged state (12 atoms, 288 k-points, 2,304-point k-mesh for the non-self-consistent bands, spin-polarised): 4.4 min on 8 vCPUs (Intel Xeon).", "Together these used 44 vCPU-minutes."]}}